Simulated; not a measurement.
{"formula": "Sc5Se4S", "space_group": "I4/m", "property": "phonon-limited electrical resistivity", "method": {"name": "An attempt at harmonic phonons and their coupling to the electrons by linear response in r²SCAN, without spin–orbit coupling", "program": "dft", "known_error": "In our tests, several metals that have been made had an imaginary phonon in PBEsol, and of the 48 that didn't, three had one in r²SCAN."}, "values": {"resistivity_300K_microohm_cm": null}, "structure": {"cell": {"a": 8.586, "c": 5.397}, "sites": [["Sc", "2a", 0, 0, 0], ["Sc", "8h", 0.2261, 0.4062, 0], ["Se", "8h", 0.0937, 0.6969, 0], ["S", "2b", 0, 0, 0.5]], "relaxed_in": "r²SCAN", "starting_structure": "a calculated one from the Alexandria database"}, "ground_state": {"method": "r²SCAN", "program": "dft", "energy_above_hull_meV_per_atom": 36, "magnetic_order": "none"}, "notes_on_the_results": {"notes": ["No value is given. In r²SCAN it has an imaginary harmonic phonon, of 3.0i meV at q = (0.33, 0, 0.33) in the reciprocal axes of the cell that is given, but the energy's curvature along that mode is only −0.096 eV/Å². That is small enough to be an error of the meshes or the functional. In that phonon, Sc has 92% of the atoms' mean square displacement. That displacement is 92% along c. Of the mean square motion between Sc and its nearest neighbours (Se and S), 26% is along the bonds and the rest across them. No larger mesh was tried, by our limits on a calculation's memory and time."]}, "run_times": {"this_property": ["r²SCAN single point, 2 runs (10 atoms): 14 s (45 k-points) and 20 s (500 k-points) on 4 vCPUs.", "r²SCAN relaxation (10 atoms, 180 k-points, 2 steps): 15 s on 4 vCPUs (Intel Xeon).", "r²SCAN DFPT electron–phonon coupling with its ground state, Boltzmann resistivity and Eliashberg equations, stopped early after an imaginary phonon (10 atoms, 6×6×6 k-mesh, 3×3×3 q-mesh): 3.0 min on 60 vCPUs (AMD EPYC).", "Together these used 3.1 vCPU-hours."]}}